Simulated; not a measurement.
{"formula": "K2CdPb", "space_group": "Cmcm", "property": "surface energy and band edges", "of": {"face": "(1 0 0)", "termination": "K, with CdPb at 1.91 Å beneath it as cut"}, "method": {"name": "r²SCAN on a slab, with HSE06 for the band edges that are marked so", "program": "dft", "known_error": "In our tests on ten faces, ionisation energies were on average 0.4 eV off in HSE06 and 0.8 in r²SCAN, and up to 1.1 and 1.7 too low (MgO), and seven faces' affinities 0.3 and 0.4 eV off on average, and up to 0.9 and 1.2; the surface energy is untested."}, "notes": ["The slab is bare and stoichiometric. A learned potential (PET-OMat) chose its cut and starting positions, from which r²SCAN relaxed it, with its middle held. A reconstruction may have been missed.", "The remaining notes are on the crystal's structure and ground state.", "A measured crystal that otherwise matches it is reported with a distortion to a lower symmetry, which the calculated one lacks.", "The crystal's relaxation began in space group Ama2 with 8 atoms in the primitive cell, and ended within 0.03 Å of the higher symmetry of space group Cmcm.", "The ground state's two gaps alone don't show whether spin–orbit coupling has inverted the bands.", "Without spin–orbit coupling, the gap in r²SCAN of a compound of Pb, Bi or Po can be far wider than the real one, as it is in PbTe and Bi₂Te₃."], "caution": "Some of these results are doubtful; see the notes after them.", "values": {"surface_energy_J_per_m2": 0.23, "ionisation_energy_eV": 2.01, "electron_affinity_eV": 1.89, "ionisation_energy_hse06_eV": 2.1, "electron_affinity_hse06_eV": 1.88, "gap_at_face_eV": 0.12, "tensile_surface_stress_averaged_over_directions_N_per_m": 0.4, "outer_atoms_move_out_from_slab_middle_A": {"K": -0.09}}, "structure": {"cell": {"a": 11.027, "b": 8.646, "c": 6.504}, "sites": [["K", "8g", 0.1736, 0.354, 0.25], ["Cd", "4a", 0, 0, 0], ["Pb", "4c", 0, 0.7285, 0.25]], "relaxed_in": "r²SCAN", "starting_structure": "a measured one from the Crystallography Open Database", "slab": {"atoms": 32, "thickness_A": 22.1, "surface_cell": {"a": 6.5, "b": 8.65, "gamma": 90.0}}}, "ground_state": {"method": "r²SCAN", "program": "dft", "energy_above_hull_meV_per_atom": 0, "magnetic_order": "none"}, "notes_on_the_results": {"notes": ["The cut breaks 7.1 K–Pb (3.76 Å) bonds per nm², besides 14.2 K–Cd (4.15 Å) and 14.2 K–K (4.08 to 4.64 Å) contacts, for the two new faces together.", "The values leave out spin–orbit coupling, which takes the crystal's gap from 0.12 to 0.24 eV, and can move both band edges. If it inverts the bands, the real face may have states that cross the gap."]}, "run_times": {"this_property": ["The learned potential PET-OMat, first guess at the structure, which DFT may not use (8 atoms): 8 s on 4 vCPUs (AMD EPYC).", "The learned potential PET-OMat, screening and relaxations of candidate slabs, 3 runs (at most 128 atoms): from 37 s (1 face) to 3.1 min (14 faces) on 16 vCPUs (AMD EPYC), summing to 4.4 min.", "r²SCAN relaxation in a fixed cell, 10 runs (cell with vacuum): from 11 s (24 atoms, 12 k-points, 4 steps) to 2.8 min (48 atoms, 18 k-points, 4 steps) on 16 vCPUs, summing to 9.9 min.", "r²SCAN single point, 12 runs: from 20 s (16 atoms, 64 k-points, cell with vacuum) to 3.8 min (48 atoms, 32 k-points, cell with vacuum) on 16 vCPUs, summing to 12 min.", "r²SCAN single point, 7 runs: from 21 s (8 atoms, 96 k-points) to 64 s (16 atoms, 20 k-points, cell with vacuum) on 4 vCPUs (Intel Xeon), summing to 3.9 min.", "r²SCAN single point with band energies, 2 runs (20 k-points, bands at 16 k-points, cell with vacuum): 49 s (24 atoms) and 94 s (32 atoms) on 16 vCPUs (Intel Xeon).", "r²SCAN single point with band energies, 2 runs (8 atoms, bands at 1 k-point): 18 s (60 k-points) and 18 s (64 k-points) on 4 vCPUs (Intel Xeon).", "HSE06 single point with band energies (8 atoms, 60 k-points, bands at 3 k-points): 22 s on 16 vCPUs (AMD EPYC).", "HSE06 single point with band energies (8 atoms, 60 k-points, bands at 5 k-points): 35 s on 16 vCPUs (AMD EPYC).", "HSE06 single point, 4 runs (cell with vacuum): from 26 s (16 atoms, 9 k-points) to 2.0 min (32 atoms, 6 k-points) on 16 vCPUs, summing to 4.7 min.", "Together these used 9.4 vCPU-hours.", "These runs were for 4 cuts of its faces together."]}}